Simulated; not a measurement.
{"property": "charge levels of a point defect", "host": "cubic BN", "formula": "BN", "space_group": "F-43m", "defect": "O on a site of N", "symbol": "O_N", "method": "The defects' values and the gaps are calculated by DFT, and not measured. The main ones are the hybrid HSE06's, with PBE0's and r²SCAN's beside them where those were obtained. The program is the DFT code, a plane-wave PAW code, at 420 eV, with one mean-value k-point in each supercell. In every functional the cell is held at r²SCAN's lattice, and the host's sites and the distances between them are r²SCAN's. At each charge r²SCAN relaxed many starts in the small cell (sites, bonds made or broken, spins and random moves), and the best of those in the main cell. HSE06 then relaxed the best few at the charges that might be stable, with further starts where a carrier might settle on one atom. PBE0, whose gap is wider, relaxed HSE06's lowest states again. Charged cells have Kumagai and Oba's correction (Phys. Rev. B 89, 195205), by our own code, with the static permittivity. Band edges are the perfect crystal's in the same functional, a hybrid's from a coarse mesh plus r²SCAN's change to a fine one, and they aren't shifted to the measured gap. As a check of the size, r²SCAN's lowest structures were relaxed again in the large cell. There is no spin–orbit coupling, dispersion term or vibrational energy. Each run's spin is collinear and fixed. Open shells with no net spin were tried only on dangling bonds in a covalent crystal, or where some moments had turned over by themselves. Holes on separate anions were mostly tried only with parallel spins, so their net spin is undecided.", "known_error": "Against 60 measured levels of pairs, most of them in Si and none a deep one in an oxide, this method's HSE06 missed by 0.09 eV on average and by at most 0.42, so close levels or spins may be in the wrong order, and 14 of the 60 came out metastable or at or beyond a band's edge. Against 18 measured binding energies HSE06 missed by 0.21 eV on average and by at most 0.74, nearly always binding too strongly. Other functionals' values weren't checked against measurements. Levels in wide-gap oxides and nitrides are probably less sure, since they move with the share of exact exchange. The large cell moved about 95% of r²SCAN's levels and bindings by 0.09 eV or less, though it tends to move a layered host's further. Searching 61 defects again, with three times the random moves, found a lower state in HSE06 for 5 of them, by 0.2 to 0.5 eV, and at 7 of 183 stable charges.", "definitions": "Each charge has the lowest sites, shape and spin that were found for it, so a level may join states on unlike sites. Levels are thermodynamic. Stable charges, structures and unlabelled values are HSE06's. A level at or just beyond an edge is of a localised state, and may lie inside the real gap, above all where HSE06's is too narrow. Another functional's values are for the same charges, from its own valence band, and may lie outside its own gap. They're left out where no such state was obtained in it, or its lowest isn't counted. A state isn't counted if a carrier has over 30% of its weight spread on the far half of the atoms, so shallow, hydrogen-like levels are missing, and such a donor or acceptor shows as charged across the gap. Nor is one in which the host breaks down at an extreme charge, by joining its anions with more holes than the parts bring or by further atoms leaving their sites, though most that have a milder charge's shape do count, as do most pairs with v_O at +2. Such states weren't searched in full. A state's energy is its cell's less the perfect cell's, with its electrons exchanged at the valence band's top and no reservoir for its atoms. Its nearest atoms are in Å from its middle. An atom's moment is the spin in its share of the cell, which can be a neighbour's dangling bond's. A small v is a vacancy.", "notes_with_values_in_HSE06_unless_they_name_another_method": [], "band_gap_eV": {"HSE06": 5.79, "PBE0": 6.56, "r2SCAN": 5.0}, "stable_charges_in_HSE06": [1, -1], "charge_transition_levels": [{"transition": "(+1/-1)", "above_valence_band_eV": {"HSE06": 5.41, "PBE0": 5.8, "r2SCAN": 4.83, "r2SCAN_in_the_large_cell": 4.83}, "below_conduction_band_in_HSE06_eV": 0.38}], "levels_of_metastable_charges_between": [{"transition": "(+1/0)", "above_valence_band_eV": {"HSE06": 5.42, "PBE0": 5.82, "r2SCAN": 4.78, "r2SCAN_in_the_large_cell": 4.78}, "below_conduction_band_in_HSE06_eV": 0.37}, {"transition": "(0/-1)", "above_valence_band_eV": {"HSE06": 5.4, "PBE0": 5.77, "r2SCAN": 4.87, "r2SCAN_in_the_large_cell": 4.88}, "below_conduction_band_in_HSE06_eV": 0.39}], "states": [{"method": "HSE06", "charge": 1, "stable_for_fermi_levels_eV": [0.0, 5.41], "net_spin_μB": 0, "structure": "One O lies on a 4-fold site of N, with 4 B at 1.64 Å.", "energy_eV": {"HSE06": -183.781}, "of_which_Kumagai_Oba_correction_eV": 0.257, "nearest_atoms": ["O 0.00 0.00 0.00", "B -0.95 -0.95 -0.95", "B 0.95 -0.95 0.95", "B -0.95 0.95 0.95", "B 0.95 0.95 -0.95"]}, {"method": "HSE06", "charge": 0, "stable_for_fermi_levels_eV": null, "net_spin_μB": 1, "structure": "One O lies on a 4-fold site of N, with 3 B at 1.54 Å. Its largest moments, in μB, are 0.44 on B.", "energy_eV": {"HSE06": -178.357}, "of_which_Kumagai_Oba_correction_eV": 0}, {"method": "HSE06", "charge": -1, "stable_for_fermi_levels_eV": [5.41, 5.79], "net_spin_μB": 0, "structure": "One O lies on a 4-fold site of N, with 3 B at 1.53 Å. Of the host's other atoms, these have drawn together: B–B from 2.55 to 1.63 Å. Of the host's other atoms, these have drawn apart: N–B from 1.56 to 2.22 Å.", "energy_eV": {"HSE06": -172.956}, "of_which_Kumagai_Oba_correction_eV": 0.251, "nearest_atoms": ["O 0.00 0.00 0.00", "B 1.00 0.82 -0.82", "B -0.82 0.82 1.01", "B -0.82 -1.01 -0.82"], "next_state_found": {"method": "HSE06", "higher_by_eV": {"HSE06": 0.13}, "net_spin_μB": 0, "structure": "One O lies on a 4-fold site of N, with 3 B at 1.53 to 1.54 Å. Of the host's other atoms, these have drawn together: B–B from 2.55 to 1.76 Å, B–B from 2.55 to 1.76 Å and B–B from 2.55 to 1.89 Å. Of the host's other atoms, these have drawn apart: B–N from 1.56 to 2.07 Å and B–N from 1.56 to 2.06 Å."}}], "search": {"charges_tried": [-3, -2, -1, 0, 1, 2, 3], "r2SCAN_relaxations_in_the_small_cell": 331, "r2SCAN_relaxations_in_the_main_cell": 23, "HSE06_relaxations": 7}, "host_crystal": {"lattice": "relaxed in r²SCAN", "primitive_cell_Å": ["1.8048 -1.8048 0.0000", "-1.8048 0.0000 -1.8048", "1.8048 1.8048 0.0000"], "atoms_Å": ["B 0.0000 0.0000 0.0000", "N 0.9024 -0.9024 -0.9024"], "static_permittivity_in_r2SCAN_xx_yy_zz": [6.9, 6.9, 6.9], "supercells": {"small": {"atoms": 96, "nearest_image_Å": 8.8}, "main": {"atoms": 216, "nearest_image_Å": 10.8, "matrix": [[-3, 0, 3], [-3, 0, -3], [-3, -6, -3]], "k_point": [0.23, -0.23, -0.25]}, "large": {"atoms": 512, "nearest_image_Å": 14.4}}}, "run_times": ["search of many r²SCAN relaxations, four at a time, in the small cell, 7 runs (96 atoms): 182 to 799 s each on 16 vCPUs (AMD EPYC).", "r²SCAN relaxation, in the main cell, 24 runs: 24 to 248 s each on 8 vCPUs (AMD EPYC).", "HSE06 band edges, in the primitive cell (2 atoms): 5 s on 32 vCPUs (AMD EPYC).", "r²SCAN band edges, in the primitive cell, 2 runs (2 atoms): 6 to 28 s each on 32 vCPUs (AMD EPYC).", "HSE06 relaxation, in the main cell, 8 runs: 4 to 13 s each on one H100.", "r²SCAN relaxation, in the large cell, 4 runs: 4 to 7 s each on one H100.", "PBE0 relaxation, in the main cell, 4 runs: 4 to 8 s each on one H100.", "PBE0 band edges, in the primitive cell (2 atoms): 5 s on 32 vCPUs (AMD EPYC)."]}